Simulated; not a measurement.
{"formula": "CoMnO3", "space_group": "C2/m", "property": "relaxed structure and formation energy", "method": {"name": "r²SCAN+U (U = 2.3 eV on Co and 1.7 eV on Mn)", "program": "dft", "known_error": "On oxides and halides with a U in our tests, it missed measured formation enthalpies by 0.03 eV per atom and volumes by 1% on average. Its competing phases and elements may have used any of our builds. Put on one zero, their energies agreed within 0.13 meV per atom in nine of ten, but about one magnetic run in fifty ended in another state."}, "notes": ["The hull is built from a list of measured and predicted phases of these elements, in the same method. Most of those were relaxed by a learned potential and then loosely by DFT, which in a few left the potential's cell as it was.", "The energies of the metals with a U, and of O₂, F₂ and Cl₂, each have a shift that is fitted to measured formation enthalpies.", "A label such as O1 counts that element's sites, in the structure's order.", "The formation energy is relative to Co's fitted energy, Mn's fitted energy and O₂'s fitted energy.", "In our tests on oxides, the gap in r²SCAN with a U missed measured ones by 0.5 eV on average, and was about as often too wide as too narrow.", "r²SCAN+U can choose the wrong magnetic order, or give one to a crystal that really has none."], "caution": "Some of these results are doubtful; see the notes after them.", "values": {"formation_energy_eV_per_atom": -1.592, "energy_above_hull_meV_per_atom": 85, "band_gap_eV": 1.13, "gap_is_direct": false, "least_direct_gap_eV": 1.27, "density_g_per_cm3": 5.36, "volume_Å3_per_atom": 10.04, "magnetic_order": "ferrimagnetic", "kind_of_order_is_decided_in_this_method": true, "net_moment_μB_per_formula_unit": 0.0, "dimensions_of_bonding": 3, "is_polar": false, "nearest_neighbours_Å": {"Mn–O": 1.81, "Co–O": 1.92}, "neighbours": {"Co": "6 O at 1.92 to 2.35 Å [CoO₆ octahedron, uneven bonds, angles 72 to 105°]", "Mn": "6 O at 1.81 to 2.00 Å [MnO₆ octahedron, uneven bonds, angles 82 to 102°]", "O1": "2 Mn at 1.87 Å and 1 Co at 1.92 Å", "O2": "3 Mn (1 at 1.96 and 2 at 2.00 Å) and 2 Co at 2.35 Å", "O3": "1 Mn at 1.81 Å and 3 Co (2 at 1.98 and 1 at 2.13 Å)"}, "shortest_distances_of_other_pairs_Å": {"Co–Mn": 2.79, "Co–Co": 2.9, "Mn–Mn": 2.9}, "lowest_mixture_of_other_formulas": [{"formula": "Co2Mn3O8", "space_group": "Pmn2_1", "share_of_atoms": 0.65, "formation_energy_eV_per_atom": -1.723, "structure_is_from": "the Materials Project"}, {"formula": "Co3O4", "space_group": "Fd-3m", "share_of_atoms": 0.175, "formation_energy_eV_per_atom": -1.309, "structure_is_from": "the Materials Project"}, {"formula": "CoMn2O4", "space_group": "I4_1/amd", "share_of_atoms": 0.175, "formation_energy_eV_per_atom": -1.839, "structure_is_from": "the Materials Project"}], "energy_above_that_mixture_meV_per_atom": 78}, "measured": ["Measured on CoMnO3 (ilmenite, R-3): saturation moment per atom 0.14 μB (approximate, per formula unit).", "Measured on CoMnO3 (ilmenite, R-3): saturation moment per atom 0.144 μB (extrapolated to 0 K and infinite field)."], "structure": {"cell": {"a": 10.761, "b": 2.902, "c": 6.707, "beta": 106.61}, "sites": [["Co", "4i", 0.1366, 0, 0.3484], ["Mn", "4i", 0.3437, 0, 0.1756], ["O", "4i", 0.0444, 0, 0.8037], ["O", "4i", 0.2901, 0, 0.87], ["O", "4i", 0.3426, 0, 0.4447]], "relaxed_in": "r²SCAN+U (U = 2.3 eV on Co and 1.7 eV on Mn)", "before_relaxation": {"source": "a calculated one from the Materials Project", "space_group": "P-1", "cell": {"a": 3.006, "b": 5.647, "c": 6.727, "alpha": 106.8, "beta": 91.9, "gamma": 103.92}, "sites": [["Co", "2i", 0.1305, 0.2892, 0.3427], ["Mn", "2i", 0.3465, 0.698, 0.1785], ["O", "2i", 0.0493, 0.0743, 0.7919], ["O", "2i", 0.2767, 0.5802, 0.8662], ["O", "2i", 0.3482, 0.6851, 0.4601]]}}, "notes_on_the_results": {"notes": ["DFT reaches this structure both by itself and after a learned potential has taken the relaxation's first steps. No distortion of lower symmetry was looked for, except any that an order of spins or orbitals brings, so the crystal may be unstable against one.", "The crystal's relaxation began in space group P-1 with 10 atoms in the primitive cell, and ended within 0.03 Å of the higher symmetry of space group C2/m.", "Through its 6 O, Co shares a face with 1 Mn, edges with 4 Co, and corners with 8 Mn. Through its 6 O, Mn shares a face with 1 Co, edges with 4 Mn, and corners with 8 Co.", "The crystal lies 85 meV per atom above another structure of this formula, one from the Materials Project in space group R-3. That structure has a formation energy of −1.678 eV per atom and 9.7 Å³ per atom, and is listed with 10 atoms in its primitive cell. On its own mesh of k-points, that structure's gap is 1.6 eV in r²SCAN+U (a full calculation may find another magnetic order, and a gap that differs by about 1 eV). The Materials Project or the COD lists a sample in that space group.", "Occupations of the d shells' natural orbitals, out of 1 for each spin, with U = 2.3 eV on Co and 1.7 eV on Mn: Co, majority 1.00, 0.99 × 3, 0.98 and minority 0.97, 0.96, 0.15, 0.12, 0.07; Mn, majority 0.99 × 3, 0.49 × 2 and minority 0.32, 0.31, 0.16, 0.15, 0.10.", "The electrons with a U may settle in several states, and this is the lowest that a search found in this cell.", "The band gap is indirect, from a point near k = (0.99, 0.42, −0.5) to a point near k = (1, 0.31, −0.03). Both edges of the gap belong to the spin of the negative moments. The least direct gap within one spin lies at a point near k = (0.99, 0.39, −0.5). Here k is in the reciprocal axes of the conventional cell."]}, "run_times": {"relaxation_and_ground_state": ["The learned potential PET-OMat, first guess at the structure, which DFT may not use (10 atoms): 10 s on 4 vCPUs (Intel Xeon).", "r²SCAN+U single point, 12 runs (10 atoms): from 9 s (60 k-points, spin-polarised, light settings) to 39 s (96 k-points, spin-polarised) on 4 vCPUs (AMD EPYC), summing to 4.5 min.", "r²SCAN+U single point, 28 runs (spin-polarised): from 9 s (10 atoms, 192 k-points, light settings) to 24 s (10 atoms, 480 k-points) on 16 vCPUs (AMD EPYC), summing to 6.3 min.", "r²SCAN+U search for the lowest filling of the orbitals, 3 runs (10 atoms, spin-polarised, light settings): from 61 s (30 k-points) to 83 s (24 k-points) on 4 vCPUs (AMD EPYC), summing to 3.5 min.", "r²SCAN+U relaxation, 11 runs (spin-polarised): from 17 s (10 atoms, 96 k-points, 8 steps) to 67 s (20 atoms, 216 k-points, 2 steps) on 16 vCPUs (AMD EPYC), summing to 5.4 min.", "r²SCAN+U single point with band energies, 3 runs (10 atoms, 432 k-points, spin-polarised): from 16 s (bands at 75 k-points) to 22 s (bands at 325 k-points) on 16 vCPUs (AMD EPYC), summing to 55 s.", "Together these used 3.9 vCPU-hours."]}}